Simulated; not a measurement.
{"formula": "Sr3Ni3Zn", "space_group": "Cmcm", "property": "Bader charges", "method": {"name": "r²SCAN, with Bader's analysis of the density", "program": "our DFT code", "known_error": "In our tests on over 100 crystals, our DFT code's and VASP's mean charges of an element differed by 0.01 e in the median, and by about 0.3 e at most, in perchlorates, where our DFT code's match a calculation with all the electrons."}, "notes": ["Sites are numbered by element in the order of the structure's list, and are given only where an element's atoms differ by 0.05 e or more.", "A Bader charge is not an oxidation state: in a salt it's usually smaller, and in an alloy it also counts how the atoms share the space.", "Our own script averages the atoms' charges, and gives any maximum of the density on a bond between two like atoms of a non-metal or metalloid to those atoms.", "Electrons between the atoms, as in an electride, count as an atom's unless the density has a maximum there."], "structure": {"cell": {"a": 4.34, "b": 10.981, "c": 13.302}, "sites": [["Sr", "4c", 0, 0.0137, 0.25], ["Sr", "8f", 0, 0.271, 0.606], ["Ni", "4c", 0, 0.3426, 0.25], ["Ni", "8f", 0, 0.4403, 0.081], ["Zn", "4a", 0, 0, 0]], "relaxed_in": "r²SCAN", "starting_structure": "a calculated one from the Alexandria database"}, "values": {"mean_charges_e": {"Sr": 1.18, "Ni": -1.03, "Zn": -0.45}, "charges_of_unlike_sites_e": {"Ni1": -1.28, "Ni2": -0.91}, "mean_basin_volumes_Å3": {"Sr": 21.1, "Ni": 24.1, "Zn": 22.8}}, "ground_state": {"method": "r²SCAN", "program": "our DFT code", "energy_above_hull_meV_per_atom": 76, "magnetic_order": "none"}, "run_times": {"this_property": ["Our DFT code, r²SCAN single point with Bader charges (14 atoms, 324 k-points): 27 s on 16 vCPUs (AMD EPYC)."]}}